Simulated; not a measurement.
{"formula": "AgCd3PS6", "space_group": "Cc", "property": "Bader charges", "method": {"name": "r²SCAN, with Bader's analysis of the density", "program": "our DFT code", "known_error": "In our tests on over 100 crystals, our DFT code's and VASP's mean charges of an element differed by 0.01 e in the median, and by about 0.3 e at most, in perchlorates, where our DFT code's match a calculation with all the electrons."}, "notes": ["Sites are numbered by element in the order of the structure's list, and are given only where an element's atoms differ by 0.05 e or more.", "A Bader charge is not an oxidation state: in a salt it's usually smaller, and in an alloy it also counts how the atoms share the space.", "Our own script averages the atoms' charges, and gives any maximum of the density on a bond between two like atoms of a non-metal or metalloid to those atoms.", "The remaining notes are on the crystal's structure and ground state.", "r²SCAN puts Cu's and Ag's filled d levels too high, so such a compound's gap is typically 0.6 to 1.1 eV too narrow, and can close."], "structure": {"cell": {"a": 12.367, "b": 7.167, "c": 12.386, "beta": 110.93}, "sites": [["Ag", "4a", 0, 0.2061, 0], ["Cd", "4a", 0.1397, 0.4383, 0.3477], ["Cd", "4a", 0.2812, 0.0896, 0.8408], ["Cd", "4a", 0.3153, 0.3631, 0.1486], ["P", "4a", 0.0623, 0.2703, 0.5881], ["S", "4a", 0.0202, 0.0356, 0.6605], ["S", "4a", 0.1826, 0.2598, 0.9557], ["S", "4a", 0.2398, 0.2701, 0.6402], ["S", "4a", 0.3081, 0.2533, 0.3364], ["S", "4a", 0.4933, 0.0004, 0.1366], ["S", "4a", 0.4935, 0.2544, 0.9102]], "relaxed_in": "r²SCAN", "starting_structure": "a calculated one from the Materials Cloud three-dimensional crystals database, as copied in the data set Massive Atomic Diversity"}, "values": {"mean_charges_e": {"Ag": 0.46, "Cd": 0.96, "P": 1.54, "S": -0.81}, "charges_of_unlike_sites_e": {"S1": -0.76, "S2": -0.87, "S3": -0.8, "S4": -0.87, "S5": -0.8, "S6": -0.78}, "mean_basin_volumes_Å3": {"Ag": 21.5, "Cd": 19.5, "P": 10.1, "S": 27.7}}, "ground_state": {"method": "r²SCAN", "program": "our DFT code", "energy_above_hull_meV_per_atom": 1, "magnetic_order": "none"}, "run_times": {"this_property": ["Our DFT code, r²SCAN single point with Bader charges (22 atoms, 81 k-points): 24 s on 16 vCPUs (AMD EPYC)."]}}